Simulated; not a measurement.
{"material": "β-AlIn₀.₂₅Ga₀.₇₅O₃/β-Al₀.₇₅Ga₁.₂₅O₃ on β-AlIn₀.₂₅Ga₀.₇₅O₃(−201)", "family": "junctions of β-Ga₂O₃'s alloys", "design": {"substrate": "beta-AlIn0.25Ga0.75O3", "face": "-201", "first": "beta-AlIn0.25Ga0.75O3", "second": "beta-Al0.75Ga1.25O3"}, "junction": "β-AlIn₀.₂₅Ga₀.₇₅O₃/β-Al₀.₇₅Ga₁.₂₅O₃ on β-AlIn₀.₂₅Ga₀.₇₅O₃(−201)", "structure": "β-gallia", "substrate": "β-AlIn₀.₂₅Ga₀.₇₅O₃", "face": "(−201)", "method": {"program": "dft", "version": "0.2.0 for most permittivities and relaxations of superlattices", "settings": "PAW at 520 eV. Each layer is relaxed in r²SCAN as a strained bulk crystal. Its band edges are those of a dielectric-dependent hybrid, which is PBE0 with its share of exact exchange set once to the inverse of the layer's electronic permittivity in r²SCAN. r²SCAN adds the shifts from a finer k-mesh and from spin–orbit coupling. The potentials at the atoms of an r²SCAN superlattice line up the two layers, whose middles are held while the interfaces relax, and the barriers are the mean of its two interfaces'."}, "check_against_measurements": {"summary": "The barrier for electrons was compared with 10 measured junctions of β-(Al,Ga)₂O₃ on β-Ga₂O₃ (Bhuiyan et al., 2020, 2021 and 2023; Wakabayashi et al., 2018), each a valence offset from photoemission plus measured gaps, with up to 52% Al, which was rounded to eighths. Its mean error was 0.07 eV in a value and 0.12 eV in a change between two junctions, but nine of the ten come from one laboratory and are uncertain by 0.15 to 0.2 eV, and four are on (100), which isn't offered here since its calculated value depends by up to 0.2 eV on where the alloy's cell is cut. The barrier for holes, on which the type of alignment rests, failed its check, and the face's effect, alloys with In or more Al, other substrates and the gaps are unchecked.", "properties": {"barrier for electrons": {"bar": "met", "least_change_taken_as_resolved": "0.2 eV"}}, "failed": {"barrier for holes": "an error in a change of 0.133 eV, against a bar of 0.06 and 0.125 for predicting no change"}}, "warnings": "An alloy is one small ordered cell, the interfaces are undoped, and the atoms don't vibrate. Whether a layer could be grown, or would relax its strain, separate or take another structure, is untested.", "definitions": "The barrier for electrons is the second layer's conduction edge less the first's, and that for holes is the first's valence edge less the second's. Of the four methods, the last is the result, and the only one that the check against measurements speaks of. The substrate only sets the lattice in the plane. Strain is positive under tension, against a lattice that in an alloy is interpolated linearly between calculated ones.", "barriers_from_the_first_layer_into_the_second_eV": {"r²SCAN": {"electrons": -0.077, "holes": 0.133}, "HSE06": {"electrons": -0.046, "holes": 0.123}, "dielectric-dependent hybrid": {"electrons": -0.061, "holes": 0.076}, "that hybrid with spin–orbit coupling": {"electrons": -0.062, "holes": 0.076}}, "calculated_alignment": "between straddling and staggered, as one barrier is under 0.1 eV", "layers": [{"material": "β-AlIn₀.₂₅Ga₀.₇₅O₃", "is_an_ordered_model_of_an_alloy": true, "strains_along_the_cell_vectors_in_the_plane_percent": [0.0, 0.0], "principal_strains_in_the_plane_percent": [-0.0, 0.0], "strain_along_the_growth_percent": 0.07, "mean_bonds_A": {"In–O": 2.129, "Al–O": 1.951, "Al–O in tetrahedra": 1.795, "Ga–O in tetrahedra": 1.839}, "electronic_permittivity_r2scan": 3.4, "share_of_exact_exchange": 0.294, "orbitals_of_the_edges_r2scan": {"valence": {"O 2p": 0.98, "Al 3p": 0.007}, "conduction": {"O 2s": 0.286, "O 2p": 0.091, "In 5s": 0.166, "Al 3s": 0.137, "Al 3p": 0.008, "Ga 4s": 0.296, "Ga 4p": 0.012}}, "gap_eV": {"r²SCAN": 3.473, "HSE06": 4.58, "dielectric-dependent hybrid": 5.769, "that hybrid with spin–orbit coupling": 5.769}, "structure_before_relaxing_A": {"symbols": ["O", "O", "O", "O", "O", "O", "O", "O", "O", "O", "O", "O", "In", "Al", "Al", "Al", "Al", "Ga", "Ga", "Ga"], "cell": [[14.720552, 0.0, 0.0], [0.0, 3.021, 0.0], [3.4063, 0.0, 4.653538]], "positions": [[3.285822, 0.0, 1.009818], [10.646098, 1.5105, 1.009818], [13.041047, 0.0, 1.023778], [5.680771, 1.5105, 1.023778], [8.204063, 0.0, 1.233187], [15.564339, 1.5105, 1.233187], [9.922788, 0.0, 3.42035], [2.562512, 1.5105, 3.42035], [5.085805, 0.0, 3.629759], [12.446081, 1.5105, 3.629759], [14.841029, 0.0, 3.64372], [7.480753, 1.5105, 3.64372], [5.025425, 0.0, 0.027921], [12.385701, 1.5105, 0.027921], [13.101426, 0.0, 4.625616], [5.74115, 1.5105, 4.625616], [14.707127, 0.0, 1.791612], [7.346852, 1.5105, 1.791612], [3.419724, 0.0, 2.861926], [10.78, 1.5105, 2.861926]]}, "structure_after_relaxing_A": {"symbols": ["O", "O", "O", "O", "O", "O", "O", "O", "O", "O", "O", "O", "In", "Al", "Al", "Al", "Al", "Ga", "Ga", "Ga"], "cell": [[14.720552, 0.0, 0.0], [0.0, 3.021, 0.0], [3.448173, 0.0, 4.656591]], "positions": [[3.083773, 0.0, 1.041761], [10.750941, 1.5105, 0.931721], [13.069028, 0.0, 0.981753], [5.761605, 1.5105, 1.189765], [8.374576, 0.0, 1.193843], [15.446603, 1.5105, 1.262656], [10.140069, 0.0, 3.344951], [2.496832, 1.5105, 3.457069], [4.967331, 0.0, 3.76311], [12.601926, 1.5105, 3.678362], [14.878855, 0.0, 3.60788], [7.322133, 1.5105, 3.608914], [5.01399, 0.0, -0.01356], [12.395027, 1.5105, -0.010257], [13.257564, 0.0, 4.618507], [5.610166, 1.5105, 4.691031], [14.668768, 0.0, 1.793703], [7.47698, 1.5105, 1.754847], [3.357873, 0.0, 2.889925], [11.013206, 1.5105, 2.779929]]}}, {"material": "β-Al₀.₇₅Ga₁.₂₅O₃", "is_an_ordered_model_of_an_alloy": true, "strains_along_the_cell_vectors_in_the_plane_percent": [1.31, 1.0], "principal_strains_in_the_plane_percent": [1.0, 1.31], "strain_along_the_growth_percent": -0.91, "mean_bonds_A": {"Al–O": 1.948, "Ga–O": 1.999, "Ga–O in tetrahedra": 1.849}, "electronic_permittivity_r2scan": 3.47, "share_of_exact_exchange": 0.288, "orbitals_of_the_edges_r2scan": {"valence": {"O 2p": 0.984, "Ga 3d": 0.01}, "conduction": {"O 2s": 0.306, "O 2p": 0.051, "Al 3s": 0.136, "Ga 4s": 0.497, "Ga 4p": 0.008}}, "gap_eV": {"r²SCAN": 3.528, "HSE06": 4.657, "dielectric-dependent hybrid": 5.784, "that hybrid with spin–orbit coupling": 5.784}, "structure_before_relaxing_A": {"symbols": ["O", "O", "O", "O", "O", "O", "O", "O", "O", "O", "O", "O", "Al", "Al", "Al", "Ga", "Ga", "Ga", "Ga", "Ga"], "cell": [[14.720552, 0.0, 0.0], [0.0, 3.021, 0.0], [3.362036, 0.0, 4.601132]], "positions": [[3.276217, 0.0, 0.998446], [10.636493, 1.5105, 0.998446], [13.031309, 0.0, 1.012249], [5.671033, 1.5105, 1.012249], [8.192333, 0.0, 1.2193], [15.552609, 1.5105, 1.2193], [9.890255, 0.0, 3.381832], [2.529979, 1.5105, 3.381832], [5.051279, 0.0, 3.588883], [12.411555, 1.5105, 3.588883], [14.806371, 0.0, 3.602686], [7.446095, 1.5105, 3.602686], [5.02516, 0.0, 0.027607], [12.385436, 1.5105, 0.027607], [13.057428, 0.0, 4.573525], [5.697153, 1.5105, 4.573525], [14.690086, 0.0, 1.771436], [7.32981, 1.5105, 1.771436], [3.392502, 0.0, 2.829696], [10.752778, 1.5105, 2.829696]]}, "structure_after_relaxing_A": {"symbols": ["O", "O", "O", "O", "O", "O", "O", "O", "O", "O", "O", "O", "Al", "Al", "Al", "Ga", "Ga", "Ga", "Ga", "Ga"], "cell": [[14.720552, 0.0, 0.0], [0.0, 3.021, 0.0], [3.433238, 0.0, 4.590828]], "positions": [[3.359743, -0.0, 0.991067], [10.670384, 1.5105, 0.978593], [13.007803, 0.0, 0.95998], [5.716983, 1.5105, 0.949097], [8.276232, 0.0, 1.170071], [15.556613, 1.5105, 1.209161], [9.923774, 0.0, 3.411573], [2.504833, 1.5105, 3.419105], [5.090061, 0.0, 3.57564], [12.486372, 1.5105, 3.628836], [14.822983, 0.0, 3.627213], [7.545897, 1.5105, 3.598746], [5.046346, 0.0, 0.01213], [12.341147, 1.5105, 0.01737], [13.148384, 0.0, 4.583055], [5.783638, 1.5105, 4.574541], [14.660538, -0.0, 1.761756], [7.380654, 1.5105, 1.732271], [3.399142, -0.0, 2.858076], [10.816373, 1.5105, 2.849993]]}}], "superlattice": {"thicknesses_A": {"β-Al₀.₇₅Ga₁.₂₅O₃": 13.8, "β-AlIn₀.₂₅Ga₀.₇₅O₃": 14.0}, "atoms_held": [1, 4, 7, 10, 13, 16, 19, 22, 25, 28, 31, 34, 37, 40, 43, 46, 49, 52, 55, 58, 61, 64, 67, 70, 73, 76, 79, 82, 85, 88, 91, 94, 97, 100, 103, 106, 109, 112, 115, 118], "structure_before_relaxing_A": {"symbols": ["O", "O", "O", "O", "O", "O", "O", "O", "O", "O", "O", "O", "O", "O", "O", "O", "O", "O", "O", "O", "O", "O", "O", "O", "O", "O", "O", "O", "O", "O", "O", "O", "O", "O", "O", "O", "Al", "Al", "Al", "Al", "Al", "Al", "Al", "Al", "Al", "Ga", "Ga", "Ga", "Ga", "Ga", "Ga", "Ga", "Ga", "Ga", "Ga", "Ga", "Ga", "Ga", "Ga", "Ga", "O", "O", "O", "O", "O", "O", "O", "O", "O", "O", "O", "O", "O", "O", "O", "O", "O", "O", "O", "O", "O", "O", "O", "O", "O", "O", "O", "O", "O", "O", "O", "O", "O", "O", "O", "O", "In", "In", "In", "Al", "Al", "Al", "Al", "Al", "Al", "Al", "Al", "Al", "Al", "Al", "Al", "Ga", "Ga", "Ga", "Ga", "Ga", "Ga", "Ga", "Ga", "Ga"], "cell": [[14.720552, 0.0, 0.0], [0.0, 3.021, 0.0], [5.923681, 0.0, 27.742257]], "positions": [[3.359743, 0.0, 0.991067], [6.792981, 0.0, 5.581895], [10.226219, 0.0, 10.172723], [10.670384, 1.5105, 0.978593], [14.103622, 1.5105, 5.569421], [2.816308, 1.5105, 10.160249], [13.007803, 0.0, 0.95998], [1.720489, 0.0, 5.550808], [5.153727, 0.0, 10.141636], [5.716983, 1.5105, 0.949097], [9.150221, 1.5105, 5.539925], [12.583459, 1.5105, 10.130753], [8.276232, 0.0, 1.170071], [11.70947, 0.0, 5.760899], [15.142708, 0.0, 10.351727], [0.836061, 1.5105, 1.209161], [4.269299, 1.5105, 5.799989], [7.702537, 1.5105, 10.390817], [9.923774, 0.0, 3.411573], [13.357012, 0.0, 8.002401], [16.79025, 0.0, 12.593229], [2.504833, 1.5105, 3.419105], [5.938071, 1.5105, 8.009933], [9.371309, 1.5105, 12.600761], [5.090061, 0.0, 3.57564], [8.523299, 0.0, 8.166468], [11.956537, 0.0, 12.757296], [12.486372, 1.5105, 3.628836], [15.91961, 1.5105, 8.219664], [4.632296, 1.5105, 12.810492], [14.822983, 0.0, 3.627213], [3.535669, 0.0, 8.218041], [6.968907, 0.0, 12.808869], [7.545897, 1.5105, 3.598746], [10.979135, 1.5105, 8.189574], [14.412373, 1.5105, 12.780402], [5.046346, 0.0, 0.01213], [8.479584, 0.0, 4.602958], [11.912822, 0.0, 9.193786], [12.341147, 1.5105, 0.01737], [1.053833, 1.5105, 4.608198], [4.487071, 1.5105, 9.199026], [13.148384, 0.0, 4.583055], [16.581622, 0.0, 9.173883], [5.294308, 0.0, 13.764711], [5.783638, 1.5105, 4.574541], [9.216876, 1.5105, 9.165369], [12.650114, 1.5105, 13.756197], [14.660538, 0.0, 1.761756], [3.373224, 0.0, 6.352584], [6.806462, 0.0, 10.943412], [7.380654, 1.5105, 1.732271], [10.813892, 1.5105, 6.323099], [14.24713, 1.5105, 10.913927], [3.399142, 0.0, 2.858076], [6.83238, 0.0, 7.448904], [10.265618, 0.0, 12.039732], [10.816373, 1.5105, 2.849993], [14.249611, 1.5105, 7.440821], [2.962297, 1.5105, 12.031649], [13.383487, 0.0, 14.814245], [16.83166, 0.0, 19.470836], [5.559281, 0.0, 24.127427], [6.330103, 1.5105, 14.704205], [9.778276, 1.5105, 19.360796], [13.226449, 1.5105, 24.017387], [8.64819, 0.0, 14.754237], [12.096363, 0.0, 19.410828], [15.544536, 0.0, 24.067419], [16.061319, 1.5105, 14.962249], [4.78894, 1.5105, 19.61884], [8.237113, 1.5105, 24.275431], [3.953738, 0.0, 14.966327], [7.401911, 0.0, 19.622918], [10.850084, 0.0, 24.279509], [11.025765, 1.5105, 15.03514], [14.473938, 1.5105, 19.691731], [17.922111, 1.5105, 24.348322], [5.719231, 0.0, 17.117435], [9.167404, 0.0, 21.774026], [12.615577, 0.0, 26.430617], [12.796546, 1.5105, 17.229553], [16.244719, 1.5105, 21.886144], [19.692892, 1.5105, 26.542735], [15.267045, 0.0, 17.535594], [18.715218, 0.0, 22.192185], [7.442839, 0.0, 26.848776], [8.181088, 1.5105, 17.450846], [11.629261, 1.5105, 22.107437], [15.077434, 1.5105, 26.764028], [10.458017, 0.0, 17.380364], [13.90619, 0.0, 22.036955], [17.354363, 0.0, 26.693546], [17.621847, 1.5105, 17.381398], [6.349468, 1.5105, 22.037989], [9.797641, 1.5105, 26.69458], [15.313704, 0.0, 13.758924], [4.041325, 0.0, 18.415515], [7.489498, 0.0, 23.072106], [7.974189, 1.5105, 13.762227], [11.422362, 1.5105, 18.418818], [14.870535, 1.5105, 23.075409], [8.836726, 0.0, 18.390991], [12.284899, 0.0, 23.047582], [15.733072, 0.0, 27.704173], [15.90988, 1.5105, 18.463515], [19.358053, 1.5105, 23.120106], [2.161993, 1.5105, 0.03444], [10.24793, 0.0, 15.566187], [13.696103, 0.0, 20.222778], [17.144276, 0.0, 24.879369], [17.776694, 1.5105, 15.527331], [6.504315, 1.5105, 20.183922], [9.952488, 1.5105, 24.840513], [13.657587, 0.0, 16.662409], [17.10576, 0.0, 21.319], [5.833381, 0.0, 25.975591], [6.592368, 1.5105, 16.552413], [10.040541, 1.5105, 21.209004], [13.488714, 1.5105, 25.865595]]}, "structure_after_relaxing_A": {"symbols": ["O", "O", "O", "O", "O", "O", "O", "O", "O", "O", "O", "O", "O", "O", "O", "O", "O", "O", "O", "O", "O", "O", "O", "O", "O", "O", "O", "O", "O", "O", "O", "O", "O", "O", "O", "O", "Al", "Al", "Al", "Al", "Al", "Al", "Al", "Al", "Al", "Ga", "Ga", "Ga", "Ga", "Ga", "Ga", "Ga", "Ga", "Ga", "Ga", "Ga", "Ga", "Ga", "Ga", "Ga", "O", "O", "O", "O", "O", "O", "O", "O", "O", "O", "O", "O", "O", "O", "O", "O", "O", "O", "O", "O", "O", "O", "O", "O", "O", "O", "O", "O", "O", "O", "O", "O", "O", "O", "O", "O", "In", "In", "In", "Al", "Al", "Al", "Al", "Al", "Al", "Al", "Al", "Al", "Al", "Al", "Al", "Ga", "Ga", "Ga", "Ga", "Ga", "Ga", "Ga", "Ga", "Ga"], "cell": [[14.720552, 0.0, 0.0], [0.0, 3.021, 0.0], [5.923681, 0.0, 27.742257]], "positions": [[3.302363, 0.0, 0.950201], [6.792981, 0.0, 5.581895], [10.212951, 0.0, 10.15995], [10.664711, 1.5105, 0.936916], [14.103622, 1.5105, 5.569421], [2.830501, 1.5105, 10.116802], [13.004655, 0.0, 0.929284], [1.720489, 0.0, 5.550808], [5.141834, 0.0, 10.162748], [5.703084, 1.5105, 0.940478], [9.150221, 1.5105, 5.539925], [12.548384, 1.5105, 10.106503], [8.270493, 0.0, 1.144108], [11.70947, 0.0, 5.760899], [15.150169, 0.0, 10.367936], [0.8782, 1.5105, 1.175037], [4.269299, 1.5105, 5.799989], [7.690162, 1.5105, 10.379702], [9.919273, 0.0, 3.393649], [13.357012, 0.0, 8.002401], [17.031408, 0.0, 12.510264], [2.504848, 1.5105, 3.416758], [5.938071, 1.5105, 8.009933], [9.35523, 1.5105, 12.580011], [5.072359, 0.0, 3.562337], [8.523299, 0.0, 8.166468], [11.850946, 0.0, 12.822805], [12.471299, 1.5105, 3.622415], [15.91961, 1.5105, 8.219664], [4.768851, 1.5105, 12.828155], [14.817875, 0.0, 3.604739], [3.535669, 0.0, 8.218041], [7.044464, 0.0, 12.820425], [7.539559, 1.5105, 3.589006], [10.979135, 1.5105, 8.189574], [14.205358, 1.5105, 12.700983], [5.015586, 0.0, 0.011202], [8.479584, 0.0, 4.602958], [11.891368, 0.0, 9.167701], [12.328441, 1.5105, -0.027354], [1.053833, 1.5105, 4.608198], [4.487779, 1.5105, 9.170615], [13.143369, 0.0, 4.561029], [16.581622, 0.0, 9.173883], [5.398496, 0.0, 13.791811], [5.77351, 1.5105, 4.555067], [9.216876, 1.5105, 9.165369], [12.484503, 1.5105, 13.839576], [14.679369, 0.0, 1.716953], [3.373224, 0.0, 6.352584], [6.809985, 0.0, 10.962604], [7.378328, 1.5105, 1.714097], [10.813892, 1.5105, 6.323099], [14.207828, 1.5105, 10.851074], [3.379995, 0.0, 2.821577], [6.83238, 0.0, 7.448904], [10.224692, 0.0, 12.019009], [10.810037, 1.5105, 2.815787], [14.249611, 1.5105, 7.440821], [3.168248, 1.5105, 11.94593], [13.434991, 0.0, 14.854137], [16.83166, 0.0, 19.470836], [5.573016, 0.0, 24.141671], [6.335465, 1.5105, 14.750564], [9.778276, 1.5105, 19.360796], [13.212557, 1.5105, 24.064012], [8.649465, 0.0, 14.788696], [12.096363, 0.0, 19.410828], [15.55694, 0.0, 24.047868], [16.060083, 1.5105, 14.962237], [4.78894, 1.5105, 19.61884], [8.280433, 1.5105, 24.297788], [3.957652, 0.0, 14.997437], [7.401911, 0.0, 19.622918], [10.85026, 0.0, 24.262824], [10.982644, 1.5105, 15.079844], [14.473938, 1.5105, 19.691731], [17.930756, 1.5105, 24.357965], [5.728801, 0.0, 17.145418], [9.167404, 0.0, 21.774026], [12.383831, 0.0, 26.524906], [12.796573, 1.5105, 17.232724], [16.244719, 1.5105, 21.886144], [19.706919, 1.5105, 26.566746], [15.283086, 0.0, 17.548368], [18.715218, 0.0, 22.192185], [7.547232, 0.0, 26.787513], [8.200945, 1.5105, 17.455405], [11.629261, 1.5105, 22.107437], [14.948114, 1.5105, 26.748316], [10.465467, 0.0, 17.406601], [13.90619, 0.0, 22.036955], [17.283313, 0.0, 26.686553], [17.621313, 1.5105, 17.389529], [6.349468, 1.5105, 22.037989], [9.989914, 1.5105, 26.765507], [15.328649, 0.0, 13.744203], [4.041325, 0.0, 18.415515], [7.507341, 0.0, 23.098615], [7.989012, 1.5105, 13.810412], [11.422362, 1.5105, 18.418818], [14.871762, 1.5105, 23.102632], [8.843048, 0.0, 18.414991], [12.284899, 0.0, 23.047582], [15.629881, 0.0, 27.68412], [15.920166, 1.5105, 18.480633], [19.358053, 1.5105, 23.120106], [2.323172, 1.5105, -0.049723], [10.226993, 0.0, 15.615768], [13.696103, 0.0, 20.222778], [17.138142, 0.0, 24.866785], [17.766876, 1.5105, 15.539553], [6.504315, 1.5105, 20.183922], [9.999069, 1.5105, 24.892796], [13.674981, 0.0, 16.699463], [17.10576, 0.0, 21.319], [5.869668, 0.0, 25.997735], [6.599049, 1.5105, 16.591008], [10.040541, 1.5105, 21.209004], [13.291122, 1.5105, 25.950396]]}}, "run_times": ["r²SCAN relaxation of a strained layer in the DFT code, 2 runs (20 atoms): 53 to 60 s each on 16 vCPUs (Intel Xeon).", "r²SCAN bands and permittivity of a strained layer in the DFT code, 2 runs (20 atoms): 38 to 45 s each on 16 vCPUs (AMD EPYC).", "r²SCAN, HSE06, dielectric-dependent hybrid and spin–orbit levels of a strained layer in the DFT code, 2 runs (20 atoms): 36 to 49 s each on 16 vCPUs (AMD EPYC).", "r²SCAN relaxation of the superlattice (120 atoms): 69 s on 16 vCPUs (AMD EPYC)."]}